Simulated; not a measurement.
{"formula": "LaAu2Si2", "space_group": "I4/mmm", "property": "relaxed structure and formation energy", "method": {"name": "r²SCAN", "program": "our DFT code", "known_error": "On alloys and other crystals with few anions or none in our tests, it missed measured formation enthalpies by 0.05 eV per atom and volumes by 1.5% on average."}, "notes": ["A learned potential took the relaxation's first steps, and DFT finished it. No distortion of lower symmetry was looked for, except any that an order of spins or orbitals brings, so the crystal may be unstable against one.", "The values with spin–orbit coupling rest on a further run, with no atom moved. All the others leave it out. In our tests on six compounds, our DFT code and VASP differed by 0.01 eV per atom on average in the coupling's effect on the formation energy.", "The hull is built from a list of measured and predicted phases of these elements, in the same method. Most of those were relaxed by a learned potential and then loosely by DFT, which in a few left the potential's cell as it was.", "In our tests the cohesive energies of 22 transition metals missed by 0.4 eV per atom on average, and a compound carries its elements' errors in proportion.", "The states at the Fermi level are averaged over about 0.1 eV.", "The formation energy is relative to double hcp La, fcc Au and diamond Si.", "Our list of phases has no other structure of this formula, so none was compared."], "structure": {"cell": {"a": 4.374, "c": 10.24}, "sites": [["La", "2a", 0, 0, 0], ["Au", "4d", 0, 0.5, 0.25], ["Si", "4e", 0, 0, 0.3844]], "relaxed_in": "r²SCAN", "before_relaxation": {"source": "a measured one from the Crystallography Open Database", "space_group": "I4/mmm", "cell": {"a": 4.337, "c": 10.18}, "sites": [["La", "2a", 0, 0, 0], ["Au", "4d", 0, 0.5, 0.25], ["Si", "4e", 0, 0, 0.39]]}}, "values": {"formation_energy_eV_per_atom": -0.693, "energy_above_hull_meV_per_atom": 0, "cohesive_energy_eV_per_atom": 4.72, "band_gap_eV": 0.0, "states_at_fermi_level_per_eV_per_atom": 0.26, "unenhanced_sommerfeld_coefficient_mJ_per_K2_per_mol_of_atoms": 0.62, "density_g_per_cm3": 9.98, "volume_Å3_per_atom": 19.59, "magnetic_order": "none", "formation_energy_with_spin_orbit_eV_per_atom": -0.713, "band_gap_with_spin_orbit_eV": 0.0, "states_at_fermi_level_with_spin_orbit_per_eV_per_atom": 0.27, "dimensions_of_bonding": 3, "is_polar": false, "nearest_neighbours_Å": {"Si–Si": 2.37, "Au–Si": 2.58, "La–Si": 3.31}, "neighbours": {"La": "8 Si at 3.31 Å and 8 Au at 3.37 Å [2 more Si at 3.94 Å]", "Au": "4 Si at 2.58 Å, 4 Au at 3.09 Å and 4 La at 3.37 Å", "Si": "1 Si at 2.37 Å, 4 Au at 2.58 Å and 4 La at 3.31 Å [1 more La at 3.94 Å]"}, "lowest_mixture_of_other_formulas": [{"formula": "La2Au5Si3", "space_group": "Ibam", "share_of_atoms": 0.5, "formation_energy_eV_per_atom": -0.684, "structure_is_from": "Alexandria"}, {"formula": "La2Au3Si3", "space_group": "Pmmn", "share_of_atoms": 0.4, "formation_energy_eV_per_atom": -0.796, "structure_is_by_analogy": true}, {"formula": "Si", "share_of_atoms": 0.1}], "energy_above_that_mixture_meV_per_atom": -33}, "measured": ["Measured at an unlisted temperature: a = 4.337 Å and c = 10.180 Å (Mayer et al., Journal of the Less Common Metals, 1973; COD 1510441). The relaxed volume is 2.3% larger. In the measured cell, the relaxed fractional coordinates put every atom within 0.06 Å of its measured place.", "Measured: volume 19.15 Å³/atom (diffraction)."], "notes_on_the_results": {"notes": ["The relaxed crystal is itself among the listed phases, one from the Materials Project, and the Materials Project or the COD lists a sample in its space group.", "No lower state came from starting with parallel spins."]}, "run_times": {"relaxation_and_ground_state": ["Our DFT code, r²SCAN single point, 5 runs (5 atoms): from 2 s (400 k-points, light settings) to 9 s (400 k-points, spin-polarised, light settings) on 4 vCPUs (AMD EPYC), summing to 27 s.", "Our DFT code, r²SCAN relaxation (5 atoms, 400 k-points, 6 steps): 12 s on 4 vCPUs (AMD EPYC).", "Our DFT code, r²SCAN single point with band energies (5 atoms, 512 k-points, bands at 199 k-points): 7 s on 4 vCPUs (AMD EPYC).", "Our DFT code, r²SCAN single point with density of states (5 atoms, 243 k-points, 1,944-point k-mesh for the density of states): 5 s on 4 vCPUs (AMD EPYC).", "Our DFT code, r²SCAN+SOC single point with density of states (5 atoms, 243 k-points, 1,944-point k-mesh for the density of states): 14 s on 16 vCPUs (AMD EPYC).", "Together these used 7.1 vCPU-minutes."]}}